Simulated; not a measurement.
{"series": "Core levels after adsorption of the hydrides of group 15 on fluorinated monoclinic HfO₂(-111), with 18.3 F per nm²", "what_changes": "the element", "about": "These values are gathered from the members' own records, and the series may have further members that aren't given here. A pair of members is compared in the methods that have both. The methods disagree on it if two put it in opposite orders, each by more than any stated margin, and it's otherwise too close to tell if one is within that margin. Signs are counted likewise. A percentage is null where the mean size is within the margin. Agreement between methods doesn't show that they're right.", "quantities": [{"quantity": "shift of the named atom's line from the free molecule's, in eV", "methods_and_checks": ["Plane-wave PAW DFT in VASP 6.6.1, as the difference of total energies with and without a core hole, corrected on a surface for the hole's periodic images. Each functional takes the same structure, which r²SCAN+rVV10 in our DFT code relaxed, mostly from a learned potential's proposal. Each element's binding energies are tied to one measured line, so the functionals' agreement on their size shows little, and it's their changes between members that test them. The runs have a frozen core, and on our test molecules r²SCAN's 2p shifts of Al, Si, P and S were on average 6 to 7% larger than all-electron PySCF's, by up to 0.6 eV, and some metals' were off by as large a share or more. A small shift whose initial- and final-state parts nearly cancel can be off by a larger one. A member with unlike atoms of an element gives the sort that its note names. Unless the quantity names an element, that atom can be of another element from one member to the next, as the one that binds comes first. Outside metals each face has its own zero, its vacuum level, so a change of binding energy between faces includes that of their potentials, and spectra wouldn't show it as it stands. Members can differ in their site and coverage, and their own records have the known errors."], "members": [{"member": "NH3", "note": "1s of N in NH3, bonded to 3 H, and to Hf of the surface; counted from free NH3's N bonded to 3 H; its sort is unchecked against measurements", "r²SCAN": 1.36, "HSE06": 1.44, "PBEsol": 1.23}, {"member": "PH3", "note": "2p3/2 of P in PH3, bonded to 3 H, and to Hf of the surface; counted from free PH3's P bonded to 3 H; its sort is unchecked against measurements", "r²SCAN": 0.44, "HSE06": 0.51, "PBEsol": 0.35}, {"member": "AsH3", "note": "3d5/2 of As in AsH3, bonded to 3 H, and to Hf of the surface; counted from free AsH3's As bonded to 3 H; its sort is unchecked against measurements", "r²SCAN": 0.24, "HSE06": 0.31, "PBEsol": 0.17}], "agreement": {"margin": 0.1, "all methods": {"on_each_member's_sign": {"agree": 3, "disagree": 0}, "on_each_pair's_order": {"agree": 3, "disagree": 0}}, "HSE06 against r²SCAN": {"on_each_member's_sign": {"agree": 3, "disagree": 0}, "on_each_pair's_order": {"agree": 3, "disagree": 0}, "mean_difference": 0.0733, "mean_absolute_difference_as_percent_of_the_mean_size": 10.8, "mean_absolute_difference_in_changes_between_members_as_percent_of_their_mean_size": 0.9}, "PBEsol against r²SCAN": {"on_each_member's_sign": {"agree": 3, "disagree": 0}, "on_each_pair's_order": {"agree": 3, "disagree": 0}, "mean_difference": -0.0967, "mean_absolute_difference_as_percent_of_the_mean_size": 14.2, "mean_absolute_difference_in_changes_between_members_as_percent_of_their_mean_size": 5.4}}}, {"quantity": "shift from the substrate's own line, of a surface atom that the species has changed, in eV", "methods_and_checks": ["Plane-wave PAW DFT in VASP 6.6.1, as the difference of total energies with and without a core hole, corrected on a surface for the hole's periodic images. Each functional takes the same structure, which r²SCAN+rVV10 in our DFT code relaxed, mostly from a learned potential's proposal. Each element's binding energies are tied to one measured line, so the functionals' agreement on their size shows little, and it's their changes between members that test them. The runs have a frozen core, and on our test molecules r²SCAN's 2p shifts of Al, Si, P and S were on average 6 to 7% larger than all-electron PySCF's, by up to 0.6 eV, and some metals' were off by as large a share or more. A small shift whose initial- and final-state parts nearly cancel can be off by a larger one. A member with unlike atoms of an element gives the sort that its note names. Unless the quantity names an element, that atom can be of another element from one member to the next, as the one that binds comes first. Outside metals each face has its own zero, its vacuum level, so a change of binding energy between faces includes that of their potentials, and spectra wouldn't show it as it stands. Members can differ in their site and coverage, and their own records have the known errors."], "members": [{"member": "NH3", "note": "4f7/2 of surface Hf bonded to 3 O and 4 F, and to N of the species; its sort is unchecked against measurements", "r²SCAN": 1.03, "HSE06": 1.05, "PBEsol": 0.98}, {"member": "PH3", "note": "4f7/2 of surface Hf bonded to 3 O and 4 F, and to P of the species; its sort is unchecked against measurements", "r²SCAN": 0.9, "HSE06": 0.91, "PBEsol": 0.87}, {"member": "AsH3", "note": "4f7/2 of surface Hf bonded to 3 O and 4 F, and to As of the species; its sort is unchecked against measurements", "r²SCAN": 0.89, "HSE06": 0.9, "PBEsol": 0.86}], "agreement": {"margin": 0.1, "all methods": {"on_each_member's_sign": {"agree": 3, "disagree": 0}, "on_each_pair's_order": {"agree": 2, "disagree": 0, "too_close_to_tell": 1}}, "HSE06 against r²SCAN": {"on_each_member's_sign": {"agree": 3, "disagree": 0}, "on_each_pair's_order": {"agree": 2, "disagree": 0, "too_close_to_tell": 1}, "mean_difference": 0.0133, "mean_absolute_difference_as_percent_of_the_mean_size": 1.4, "mean_absolute_difference_in_changes_between_members_as_percent_of_their_mean_size": null}, "PBEsol against r²SCAN": {"on_each_member's_sign": {"agree": 3, "disagree": 0}, "on_each_pair's_order": {"agree": 2, "disagree": 0, "too_close_to_tell": 1}, "mean_difference": -0.0367, "mean_absolute_difference_as_percent_of_the_mean_size": 3.9, "mean_absolute_difference_in_changes_between_members_as_percent_of_their_mean_size": null}}}]}